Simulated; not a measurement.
{"material": "Zr₂Si on F-terminated diamond(001)", "family": "contacts to diamond", "design": {"semiconductor": "diamond", "face": "(001)", "contact": "Zr2Si", "termination": "F"}, "name": "Zr₂Si on F-terminated diamond(001)", "semiconductor": "diamond", "semiconductor_face": "(001)", "contact": "Zr2Si", "contact_structure": "relaxed from COD 2310931", "contact_space_group": "I4/mcm", "spin": "none, so any magnetic order is left out", "terminating_element": "F", "segregated_element": null, "method": "Periodic cells of alternating semiconductor and contact, each with two interfaces and its own orientation of the contact, which takes the strain. The learned potential PET-MAD chose each cell's endings and arrangement. Our DFT code then relaxed all but the semiconductor's middle in r²SCAN (PAW, 480 eV). A barrier joins r²SCAN's Fermi level to the bulk's HSE06 band edges through the electrostatic potential in that middle, with spin–orbit coupling in the valence edge. It and the interface energy are means of the cell's two interfaces. The interface energy is against the bulk semiconductor and the strained contact, whose strain energy is the learned potential's, at the chemical potentials given, which are in the middle of any range that is left free, and against the pure element for any added atoms. That with no reservoir has each cell at the potentials that favour it least, of those that the two crystals allow. A relaxation has settled once its forces are under 0.12 eV/Å and the next step promises under 0.03 eV, or once they are under 0.35 eV/Å and two steps have gained under 0.03 eV.", "check_against_measurements": {"summary": "This method failed its comparison with measurements on such contacts. Against published hole barriers of 38 contacts on bare or terminated diamond, it was 0.62 eV off (root mean square), and 0.31 eV too high on average. The difference between two contacts or terminations was 0.66 eV off, which ties with the 0.67 eV of predicting none. Compounds and interface energies are unchecked. That comparison came before terminated faces were made to keep their order, and a rerun of most of those cases was no better. The calculated gap is 5.30 eV, against a measured 5.47 (as quoted by Baumann and Nemanich, Journal of Applied Physics 83, 2072, 1998). So these values are this method's, and aren't known to be a real contact's.", "properties": {}}, "notes": ["the interface energy includes the added atoms' binding, against their own gas or crystal, so it can be negative", "every interface is clean and at 0 K; the search lets the outer 3 to 4 Å of each crystal mix, which for a reactive metal can take up most or all of the contact, as that may be only 11 Å thick", "the search is short and can miss the lowest arrangement, and the barriers have no image lowering or band bending", "the k-mesh is shifted to leave out the zone's centre, so states at a band's very edge aren't sampled; a negative barrier means that the Fermi level lies in the band, and its size is rough", "VASP supplied the band edges' small steps from the k-mesh to the true extrema, and the spin–orbit shift", "each face has one terminating atom for each of its outer atoms, and the search favoured arrangements that keep that layer on it under the contact"], "electron_barrier_eV": 0.45, "hole_barrier_eV": 4.85, "hse06_band_gap_eV": 5.3, "interface_energy_J_per_m2": -2.01, "interface_energy_with_no_reservoir_J_per_m2": -2.01, "values_are": "means over the cells", "cells_without_a_result": 0, "barrier_standard_error_eV": 0.16, "barrier_standard_error_is": "from the 0.23 eV by which such a contact's cells usually scatter", "chemical_potentials_against_the_elements_eV": {"C": 0.0, "Zr": -0.63, "Si": -1.25}, "cells": [{"contact_face": "(101)", "contact_strains_percent": [-3.6, -6.5], "area_angstrom2": 50.7, "formula": "C160F16Si12Zr24", "electron_barrier_eV": 0.39, "hole_barrier_eV": 4.91, "interface_energy_J_per_m2": -2.17, "k_mesh": [6, 4, 1], "largest_force_eV_per_angstrom": 0.215, "relaxation_settled": true, "thickest_mixed_layer_angstrom": 0.0, "contact_atoms": 36, "contact_atoms_over_3.6_angstrom_from_the_semiconductors": 36, "structure_from_the_learned_potential": {"lattice_angstrom": [[-5.035, 0.0, 0.0], [-2.518, -10.071, 0.0], [-0.006, 3.331, 35.049]], "species": ["Zr", "Zr", "Si", "Si", "Zr", "Zr", "Zr", "Zr", "Si", "Si", "Zr", "Zr", "F", "F", "F", "F", "F", "F", "F", "F", "C", "C", "C", "C", "C", "C", "C", "C", "C", "C", "C", "C", "C", "C", "C", "C", "C", "C", "C", "C", "C", "C", "C", "C", "C", "C", "C", "C", "C", "C", "C", "C", "C", "C", "C", "C", "C", "C", "C", "C", "C", "C", "C", "C", "C", "C", "C", "C", "C", "C", "C", "C", "C", "C", "C", "C", "C", "C", "C", "C", "C", "C", "C", "C", "C", "C", "C", "C", "C", "C", "C", "C", "C", "C", "C", "C", "C", "C", "C", "C", "C", "C", "C", "C", "C", "C", "C", "C", "C", "C", "C", "C", "C", "C", "C", "C", "C", "C", "C", "C", "C", "C", "C", "C", "C", "C", "C", "C", "C", "C", "C", "C", "C", "C", "C", "C", "C", "C", "C", "C", "C", "C", "C", "C", "C", "C", "C", "C", "C", "C", "C", "C", "C", "C", "C", "C", "C", "C", "C", "C", "C", "C", "C", "C", "C", "C", "C", "C", "C", "C", "C", "C", "C", "C", "C", "C", "C", "C", "C", "C", "F", "F", "F", "F", "F", "F", "F", "F", "Zr", "Zr", "Si", "Si", "Zr", "Zr", "Zr", "Zr", "Si", "Si", "Zr", "Zr", "Zr", "Zr", "Si", "Si", "Zr", "Zr", "Zr", "Zr", "Si", "Si", "Zr", "Zr"], "cartesian_positions_angstrom": [[-4.905, -4.551, -14.316], [-6.171, -9.58, -14.303], [-2.385, -3.784, -13.86], [-3.649, -8.819, -13.82], [-1.032, -1.466, -13.511], [-2.285, -6.502, -13.508], [-3.674, -2.064, -12.192], [-4.93, -7.097, -12.16], [-4.902, -9.77, -11.924], [-3.633, -4.732, -11.927], [-6.154, -3.988, -11.396], [-7.42, -9.07, -11.319], [-1.243, -2.569, -9.263], [-6.302, -7.582, -9.252], [-3.758, -7.604, -9.26], [-3.765, -2.505, -9.225], [-3.782, -0.019, -9.223], [-6.288, -5.062, -9.218], [-1.227, -0.049, -9.199], [-3.768, -5.112, -9.167], [-3.772, -8.02, -7.933], [-1.258, -2.987, -7.919], [-6.299, -8.01, -7.924], [-3.777, -2.979, -7.923], [-3.772, -9.628, -7.907], [-6.296, -9.619, -7.911], [-3.774, -4.594, -7.904], [-1.258, -4.587, -7.9], [-5.034, -7.628, -7.154], [-2.52, -7.629, -7.143], [-2.518, -2.594, -7.143], [-5.034, -2.596, -7.142], [-5.034, -10.004, -7.137], [-2.517, -9.999, -7.13], [-2.515, -4.963, -7.12], [-5.035, -4.96, -7.122], [-2.518, -1.263, -6.316], [-2.516, -6.3, -6.314], [-5.035, -1.261, -6.313], [-5.036, -6.298, -6.318], [-2.516, -8.811, -6.146], [-5.031, -8.811, -6.154], [-2.511, -3.775, -6.143], [-5.032, -3.775, -6.143], [-1.259, -1.262, -5.388], [-3.776, -1.262, -5.388], [-3.777, -6.296, -5.385], [-6.293, -6.299, -5.386], [-3.777, -8.812, -5.294], [-6.29, -8.814, -5.296], [-1.253, -3.773, -5.288], [-3.77, -3.774, -5.291], [-1.258, -2.508, -4.448], [-3.775, -5.043, -4.449], [-3.775, -0.011, -4.453], [-3.779, -2.51, -4.45], [-3.777, -7.545, -4.449], [-1.26, -0.007, -4.453], [-6.295, -5.046, -4.449], [-6.294, -7.547, -4.45], [-5.036, -10.071, -3.561], [-5.036, -7.553, -3.561], [-5.036, -5.036, -3.561], [-2.518, -10.071, -3.561], [-2.518, -7.553, -3.561], [-2.518, -5.036, -3.561], [-2.518, -2.518, -3.561], [-5.036, -2.518, -3.561], [-5.036, -8.812, -2.67], [-5.036, -6.294, -2.67], [-5.036, -3.777, -2.67], [-2.518, -8.812, -2.67], [-2.518, -6.294, -2.67], [-2.518, -3.777, -2.67], [-2.518, -1.259, -2.67], [-5.036, -1.259, -2.67], [-1.259, -1.259, -1.78], [-3.777, -8.812, -1.78], [-3.777, -6.294, -1.78], [-3.777, -1.259, -1.78], [-6.294, -8.812, -1.78], [-6.294, -6.294, -1.78], [-1.259, -3.777, -1.78], [-3.777, -3.777, -1.78], [-3.777, -10.071, -0.89], [-3.777, -7.553, -0.89], [-3.777, -5.036, -0.89], [-3.777, 0.0, -0.89], [-6.294, -7.553, -0.89], [-6.294, -5.036, -0.89], [-1.259, -2.518, -0.89], [-3.777, -2.518, -0.89], [-5.036, -2.518, 0.0], [-2.518, -10.071, 0.0], [-2.518, -7.553, 0.0], [-2.518, -2.518, 0.0], [-5.036, -10.071, 0.0], [-5.036, -7.553, 0.0], [-5.036, -5.036, 0.0], [-2.518, -5.036, 0.0], [-5.036, -1.259, 0.89], [-2.518, -8.812, 0.89], [-2.518, -6.294, 0.89], [-2.518, -1.259, 0.89], [-5.036, -8.812, 0.89], [-5.036, -6.294, 0.89], [-5.036, -3.777, 0.89], [-2.518, -3.777, 0.89], [-3.777, -3.777, 1.78], [-3.777, -1.259, 1.78], [-6.294, -8.812, 1.78], [-1.259, -3.777, 1.78], [-1.259, -1.259, 1.78], [-3.777, -8.812, 1.78], [-3.777, -6.294, 1.78], [-6.294, -6.294, 1.78], [-3.777, -2.518, 2.67], [-6.294, -10.071, 2.67], [-6.294, -7.553, 2.67], [-1.259, -2.518, 2.67], [-3.777, -10.071, 2.67], [-3.777, -7.553, 2.67], [-3.777, -5.036, 2.67], [-1.259, -5.036, 2.67], [-2.518, -5.036, 3.561], [-2.518, -2.518, 3.561], [-5.036, -10.071, 3.561], [-5.036, -5.036, 3.561], [-5.036, -2.518, 3.561], [-2.518, -10.071, 3.561], [-2.518, -7.553, 3.561], [-5.036, -7.553, 3.561], [-5.037, -6.28, 4.453], [-2.519, -1.245, 4.45], [-5.036, -1.243, 4.449], [-2.514, -3.789, 4.451], [-5.033, -3.792, 4.448], [-5.036, -8.826, 4.452], [-2.518, -8.825, 4.45], [-2.52, -6.283, 4.45], [-3.775, -3.793, 5.337], [-6.296, -8.825, 5.339], [-3.776, -8.822, 5.336], [-3.778, -1.247, 5.337], [-1.254, -3.79, 5.337], [-3.777, -6.284, 5.342], [-1.26, -1.248, 5.339], [-6.297, -6.28, 5.341], [-6.293, -7.554, 6.18], [-3.779, -2.522, 6.175], [-3.776, -7.557, 6.18], [-1.258, -2.522, 6.176], [-3.776, -5.034, 6.282], [-3.776, -10.065, 6.276], [-6.29, -10.07, 6.278], [-1.257, -5.032, 6.282], [-2.517, -7.558, 7.034], [-5.037, -2.522, 7.03], [-2.518, -2.52, 7.03], [-5.036, -7.551, 7.039], [-2.515, -10.072, 7.2], [-5.033, -10.071, 7.206], [-2.516, -5.033, 7.206], [-5.033, -5.036, 7.211], [-5.035, -1.339, 8.009], [-2.517, -6.369, 8.011], [-2.517, -1.335, 8.01], [-2.517, -3.699, 8.03], [-5.036, -6.367, 8.026], [-5.033, -3.7, 8.031], [-2.513, -8.74, 8.032], [-5.036, -8.734, 8.035], [-3.772, -1.704, 8.788], [-1.259, -1.711, 8.783], [-6.299, -6.741, 8.791], [-3.771, -6.749, 8.793], [-1.257, -3.31, 8.808], [-3.774, -3.32, 8.812], [-3.773, -8.355, 8.808], [-6.294, -8.344, 8.816], [-3.772, -1.159, 10.043], [-6.308, -6.247, 10.095], [-3.758, -6.285, 10.103], [-3.767, -3.794, 10.11], [-1.252, -1.238, 10.105], [-3.762, -8.801, 10.132], [-1.25, -3.729, 10.15], [-6.31, -8.758, 10.149], [-2.394, -7.318, 12.19], [-1.154, -2.326, 12.273], [-3.67, -1.579, 12.806], [-4.922, -6.617, 12.799], [-4.892, -9.29, 13.046], [-3.641, -4.25, 13.072], [-1.237, -4.845, 14.384], [-2.5, -9.881, 14.388], [-6.174, -7.561, 14.694], [-4.918, -2.526, 14.737], [-3.65, -6.804, 15.179], [-2.397, -1.762, 15.196], [-4.929, -9.308, 16.478], [-3.662, -4.279, 16.489], [-1.15, -3.521, 16.944], [-2.42, -8.556, 16.944], [-4.84, -1.193, 17.265], [-6.098, -6.233, 17.255], [-2.471, -1.789, 18.662], [-3.733, -6.819, 18.669], [-2.372, -4.497, 18.982], [-3.64, -9.531, 18.98], [-4.899, -3.744, 19.449], [-6.165, -8.774, 19.438]]}, "structure_relaxed_in_r2scan": {"lattice_angstrom": [[-5.035, 0.0, 0.0], [-2.518, -10.071, 0.0], [-0.032, 3.385, 37.142]], "species": ["Zr", "Zr", "Si", "Si", "Zr", "Zr", "Zr", "Zr", "Si", "Si", "Zr", "Zr", "F", "F", "F", "F", "F", "F", "F", "F", "C", "C", "C", "C", "C", "C", "C", "C", "C", "C", "C", "C", "C", "C", "C", "C", "C", "C", "C", "C", "C", "C", "C", "C", "C", "C", "C", "C", "C", "C", "C", "C", "C", "C", "C", "C", "C", "C", "C", "C", "C", "C", "C", "C", "C", "C", "C", "C", "C", "C", "C", "C", "C", "C", "C", "C", "C", "C", "C", "C", "C", "C", "C", "C", "C", "C", "C", "C", "C", "C", "C", "C", "C", "C", "C", "C", "C", "C", "C", "C", "C", "C", "C", "C", "C", "C", "C", "C", "C", "C", "C", "C", "C", "C", "C", "C", "C", "C", "C", "C", "C", "C", "C", "C", "C", "C", "C", "C", "C", "C", "C", "C", "C", "C", "C", "C", "C", "C", "C", "C", "C", "C", "C", "C", "C", "C", "C", "C", "C", "C", "C", "C", "C", "C", "C", "C", "C", "C", "C", "C", "C", "C", "C", "C", "C", "C", "C", "C", "C", "C", "C", "C", "C", "C", "C", "C", "C", "C", "C", "C", "F", "F", "F", "F", "F", "F", "F", "F", "Zr", "Zr", "Si", "Si", "Zr", "Zr", "Zr", "Zr", "Si", "Si", "Zr", "Zr", "Zr", "Zr", "Si", "Si", "Zr", "Zr", "Zr", "Zr", "Si", "Si", "Zr", "Zr"], "cartesian_positions_angstrom": [[-4.919, -4.588, -15.418], [-6.18, -9.626, -15.421], [-2.403, -3.811, -15.092], [-3.663, -8.846, -15.089], [-1.075, -1.487, -14.66], [-2.332, -6.522, -14.657], [-3.686, -2.115, -13.395], [-4.944, -7.149, -13.4], [-4.934, -9.859, -12.86], [-3.669, -4.826, -12.853], [-6.179, -3.972, -12.657], [-7.443, -9.004, -12.651], [-1.26, -2.514, -9.214], [-6.297, -7.542, -9.216], [-3.777, -7.553, -9.217], [-3.778, -2.507, -9.208], [-3.78, -0.002, -9.207], [-6.293, -5.043, -9.21], [-1.256, -0.006, -9.21], [-3.773, -5.048, -9.198], [-3.779, -8.004, -7.948], [-1.259, -2.969, -7.943], [-6.296, -7.998, -7.945], [-3.775, -2.968, -7.942], [-3.775, -9.626, -7.939], [-6.294, -9.619, -7.939], [-3.773, -4.59, -7.936], [-1.257, -4.588, -7.937], [-5.036, -7.631, -7.137], [-2.521, -7.633, -7.138], [-2.517, -2.6, -7.136], [-5.035, -2.598, -7.139], [-5.036, -9.996, -7.135], [-2.515, -9.997, -7.134], [-2.515, -4.961, -7.133], [-5.033, -4.957, -7.132], [-2.517, -1.262, -6.323], [-2.517, -6.298, -6.321], [-5.036, -1.263, -6.324], [-5.036, -6.295, -6.322], [-2.518, -8.814, -6.152], [-5.036, -8.813, -6.152], [-2.518, -3.78, -6.148], [-5.034, -3.776, -6.148], [-1.258, -1.261, -5.394], [-3.777, -1.261, -5.394], [-3.776, -6.294, -5.394], [-6.294, -6.296, -5.394], [-3.776, -8.813, -5.297], [-6.295, -8.814, -5.297], [-1.258, -3.777, -5.297], [-3.776, -3.777, -5.296], [-1.259, -2.509, -4.451], [-3.776, -5.044, -4.452], [-3.777, -0.011, -4.451], [-3.776, -2.51, -4.452], [-3.777, -7.545, -4.453], [-1.259, -0.011, -4.452], [-6.294, -5.046, -4.453], [-6.294, -7.546, -4.452], [-5.036, -10.071, -3.561], [-5.036, -7.553, -3.561], [-5.036, -5.036, -3.561], [-2.518, -10.071, -3.561], [-2.518, -7.553, -3.561], [-2.518, -5.036, -3.561], [-2.518, -2.518, -3.561], [-5.036, -2.518, -3.561], [-5.036, -8.812, -2.67], [-5.036, -6.294, -2.67], [-5.036, -3.777, -2.67], [-2.518, -8.812, -2.67], [-2.518, -6.294, -2.67], [-2.518, -3.777, -2.67], [-2.518, -1.259, -2.67], [-5.036, -1.259, -2.67], [-1.259, -1.259, -1.78], [-3.777, -8.812, -1.78], [-3.777, -6.294, -1.78], [-3.777, -1.259, -1.78], [-6.294, -8.812, -1.78], [-6.294, -6.294, -1.78], [-1.259, -3.777, -1.78], [-3.777, -3.777, -1.78], [-3.777, -10.071, -0.89], [-3.777, -7.553, -0.89], [-3.777, -5.036, -0.89], [-3.777, 0.0, -0.89], [-6.294, -7.553, -0.89], [-6.294, -5.036, -0.89], [-1.259, -2.518, -0.89], [-3.777, -2.518, -0.89], [-5.036, -2.518, 0.0], [-2.518, -10.071, 0.0], [-2.518, -7.553, 0.0], [-2.518, -2.518, 0.0], [-5.036, -10.071, 0.0], [-5.036, -7.553, 0.0], [-5.036, -5.036, 0.0], [-2.518, -5.036, 0.0], [-5.036, -1.259, 0.89], [-2.518, -8.812, 0.89], [-2.518, -6.294, 0.89], [-2.518, -1.259, 0.89], [-5.036, -8.812, 0.89], [-5.036, -6.294, 0.89], [-5.036, -3.777, 0.89], [-2.518, -3.777, 0.89], [-3.777, -3.777, 1.78], [-3.777, -1.259, 1.78], [-6.294, -8.812, 1.78], [-1.259, -3.777, 1.78], [-1.259, -1.259, 1.78], [-3.777, -8.812, 1.78], [-3.777, -6.294, 1.78], [-6.294, -6.294, 1.78], [-3.777, -2.518, 2.67], [-6.294, -10.071, 2.67], [-6.294, -7.553, 2.67], [-1.259, -2.518, 2.67], [-3.777, -10.071, 2.67], [-3.777, -7.553, 2.67], [-3.777, -5.036, 2.67], [-1.259, -5.036, 2.67], [-2.518, -5.036, 3.561], [-2.518, -2.518, 3.561], [-5.036, -10.071, 3.561], [-5.036, -5.036, 3.561], [-5.036, -2.518, 3.561], [-2.518, -10.071, 3.561], [-2.518, -7.553, 3.561], [-5.036, -7.553, 3.561], [-5.033, -6.281, 4.452], [-2.518, -1.245, 4.45], [-5.034, -1.246, 4.45], [-2.516, -3.79, 4.45], [-5.034, -3.79, 4.449], [-5.034, -8.826, 4.451], [-2.519, -8.826, 4.45], [-2.52, -6.281, 4.45], [-3.776, -3.788, 5.34], [-6.295, -8.826, 5.338], [-3.776, -8.825, 5.341], [-3.776, -1.25, 5.341], [-1.256, -3.788, 5.339], [-3.776, -6.28, 5.344], [-1.258, -1.246, 5.339], [-6.296, -6.282, 5.339], [-6.291, -7.555, 6.179], [-3.776, -2.519, 6.183], [-3.779, -7.554, 6.182], [-1.258, -2.517, 6.182], [-3.776, -5.032, 6.286], [-3.774, -10.072, 6.284], [-6.292, -10.072, 6.282], [-1.259, -5.034, 6.282], [-2.517, -7.552, 7.031], [-5.035, -2.519, 7.037], [-2.516, -2.513, 7.036], [-5.036, -7.554, 7.038], [-2.515, -10.07, 7.212], [-5.033, -10.069, 7.212], [-2.516, -5.038, 7.212], [-5.037, -5.04, 7.212], [-5.035, -1.337, 8.022], [-2.52, -6.375, 8.022], [-2.516, -1.333, 8.024], [-2.515, -3.698, 8.02], [-5.034, -6.374, 8.026], [-5.035, -3.702, 8.023], [-2.516, -8.731, 8.021], [-5.034, -8.734, 8.027], [-3.776, -1.701, 8.829], [-1.258, -1.708, 8.828], [-6.295, -6.742, 8.827], [-3.775, -6.746, 8.831], [-1.257, -3.322, 8.825], [-3.776, -3.322, 8.823], [-3.774, -8.365, 8.829], [-6.294, -8.361, 8.832], [-3.778, -1.241, 10.094], [-6.297, -6.289, 10.097], [-3.771, -6.292, 10.1], [-3.777, -3.77, 10.093], [-1.256, -1.26, 10.106], [-3.767, -8.821, 10.1], [-1.255, -3.768, 10.101], [-6.298, -8.812, 10.104], [-2.42, -7.375, 13.337], [-1.159, -2.324, 13.322], [-3.668, -1.501, 13.579], [-4.93, -6.54, 13.582], [-4.907, -9.243, 14.088], [-3.65, -4.208, 14.076], [-1.225, -4.819, 15.344], [-2.482, -9.855, 15.346], [-6.177, -7.53, 15.767], [-4.917, -2.496, 15.759], [-3.663, -6.758, 16.116], [-2.402, -1.725, 16.112], [-4.924, -9.295, 17.46], [-3.666, -4.259, 17.458], [-1.148, -3.47, 17.846], [-2.406, -8.505, 17.847], [-4.852, -1.15, 18.235], [-6.111, -6.185, 18.24], [-2.51, -1.78, 19.588], [-3.768, -6.814, 19.588], [-2.437, -4.494, 19.986], [-3.695, -9.532, 19.986], [-4.955, -3.702, 20.37], [-6.213, -8.736, 20.368]]}}, {"contact_face": "(310)", "contact_strains_percent": [-3.9, -4.9], "area_angstrom2": 50.7, "formula": "C160F16Si12Zr24", "electron_barrier_eV": 0.51, "hole_barrier_eV": 4.79, "interface_energy_J_per_m2": -1.86, "k_mesh": [6, 4, 1], "largest_force_eV_per_angstrom": 0.244, "relaxation_settled": true, "thickest_mixed_layer_angstrom": 0.0, "contact_atoms": 36, "contact_atoms_over_3.6_angstrom_from_the_semiconductors": 36, "structure_from_the_learned_potential": {"lattice_angstrom": [[-5.035, 0.0, 0.0], [-2.518, -10.071, 0.0], [0.027, -2.051, 35.405]], "species": ["Zr", "Zr", "Si", "Si", "Zr", "Zr", "Zr", "Zr", "Si", "Si", "Zr", "Zr", "F", "F", "F", "F", "F", "F", "F", "F", "C", "C", "C", "C", "C", "C", "C", "C", "C", "C", "C", "C", "C", "C", "C", "C", "C", "C", "C", "C", "C", "C", "C", "C", "C", "C", "C", "C", "C", "C", "C", "C", "C", "C", "C", "C", "C", "C", "C", "C", "C", "C", "C", "C", "C", "C", "C", "C", "C", "C", "C", "C", "C", "C", "C", "C", "C", "C", "C", "C", "C", "C", "C", "C", "C", "C", "C", "C", "C", "C", "C", "C", "C", "C", "C", "C", "C", "C", "C", "C", "C", "C", "C", "C", "C", "C", "C", "C", "C", "C", "C", "C", "C", "C", "C", "C", "C", "C", "C", "C", "C", "C", "C", "C", "C", "C", "C", "C", "C", "C", "C", "C", "C", "C", "C", "C", "C", "C", "C", "C", "C", "C", "C", "C", "C", "C", "C", "C", "C", "C", "C", "C", "C", "C", "C", "C", "C", "C", "C", "C", "C", "C", "C", "C", "C", "C", "C", "C", "C", "C", "C", "C", "C", "C", "C", "C", "C", "C", "C", "C", "F", "F", "F", "F", "F", "F", "F", "F", "Zr", "Zr", "Si", "Si", "Zr", "Zr", "Zr", "Zr", "Si", "Si", "Zr", "Zr", "Zr", "Zr", "Si", "Si", "Zr", "Zr", "Zr", "Zr", "Si", "Si", "Zr", "Zr"], "cartesian_positions_angstrom": [[-3.763, -6.67, -14.486], [-3.76, -10.04, -14.183], [-2.514, -2.412, -13.959], [-5.01, -2.412, -13.958], [-1.244, -4.812, -13.751], [-6.28, -8.2, -13.63], [-3.763, -0.666, -12.25], [-3.761, -4.007, -12.043], [-5.022, -6.404, -12.02], [-2.497, -6.402, -12.02], [-1.247, -2.169, -11.558], [-3.76, -8.652, -11.423], [-3.773, -10.054, -9.231], [-3.778, -0.023, -9.217], [-1.256, -2.467, -9.225], [-3.774, -7.569, -9.223], [-6.297, -5.019, -9.216], [-6.295, -7.553, -9.205], [-3.765, -2.508, -9.211], [-3.765, -5.026, -9.228], [-1.26, -4.582, -7.926], [-6.293, -8.01, -7.919], [-6.293, -9.619, -7.916], [-3.777, -4.58, -7.926], [-3.778, -2.974, -7.909], [-3.777, -9.612, -7.898], [-1.259, -2.973, -7.896], [-3.778, -8.015, -7.9], [-2.515, -9.998, -7.134], [-5.036, -4.955, -7.138], [-5.037, -9.999, -7.132], [-2.517, -7.632, -7.134], [-2.519, -2.59, -7.132], [-5.037, -7.63, -7.132], [-5.035, -2.59, -7.131], [-2.519, -4.959, -7.139], [-2.518, -6.295, -6.317], [-5.037, -1.258, -6.313], [-5.036, -6.293, -6.317], [-2.517, -1.259, -6.311], [-5.036, -3.777, -6.146], [-2.515, -3.78, -6.149], [-5.035, -8.813, -6.143], [-2.516, -8.813, -6.145], [-3.777, -1.26, -5.385], [-3.777, -6.293, -5.388], [-6.295, -6.293, -5.388], [-1.259, -1.259, -5.383], [-3.774, -3.776, -5.296], [-1.259, -3.778, -5.293], [-6.294, -8.813, -5.292], [-3.776, -8.812, -5.291], [-3.777, -5.043, -4.45], [-1.259, -0.008, -4.448], [-6.294, -7.545, -4.45], [-1.26, -2.51, -4.448], [-3.776, -2.51, -4.448], [-6.295, -5.045, -4.448], [-3.776, -0.008, -4.449], [-3.776, -7.544, -4.449], [-5.036, -10.071, -3.561], [-5.036, -7.553, -3.561], [-5.036, -5.036, -3.561], [-2.518, -10.071, -3.561], [-2.518, -7.553, -3.561], [-2.518, -5.036, -3.561], [-2.518, -2.518, -3.561], [-5.036, -2.518, -3.561], [-5.036, -8.812, -2.67], [-5.036, -6.294, -2.67], [-5.036, -3.777, -2.67], [-2.518, -8.812, -2.67], [-2.518, -6.294, -2.67], [-2.518, -3.777, -2.67], [-2.518, -1.259, -2.67], [-5.036, -1.259, -2.67], [-1.259, -1.259, -1.78], [-3.777, -8.812, -1.78], [-3.777, -6.294, -1.78], [-3.777, -1.259, -1.78], [-6.294, -8.812, -1.78], [-6.294, -6.294, -1.78], [-1.259, -3.777, -1.78], [-3.777, -3.777, -1.78], [-3.777, -10.071, -0.89], [-3.777, -7.553, -0.89], [-3.777, -5.036, -0.89], [-3.777, 0.0, -0.89], [-6.294, -7.553, -0.89], [-6.294, -5.036, -0.89], [-1.259, -2.518, -0.89], [-3.777, -2.518, -0.89], [-5.036, -2.518, 0.0], [-2.518, -10.071, 0.0], [-2.518, -7.553, 0.0], [-2.518, -2.518, 0.0], [-5.036, -10.071, 0.0], [-5.036, -7.553, 0.0], [-5.036, -5.036, 0.0], [-2.518, -5.036, 0.0], [-5.036, -1.259, 0.89], [-2.518, -8.812, 0.89], [-2.518, -6.294, 0.89], [-2.518, -1.259, 0.89], [-5.036, -8.812, 0.89], [-5.036, -6.294, 0.89], [-5.036, -3.777, 0.89], [-2.518, -3.777, 0.89], [-3.777, -3.777, 1.78], [-3.777, -1.259, 1.78], [-6.294, -8.812, 1.78], [-1.259, -3.777, 1.78], [-1.259, -1.259, 1.78], [-3.777, -8.812, 1.78], [-3.777, -6.294, 1.78], [-6.294, -6.294, 1.78], [-3.777, -2.518, 2.67], [-6.294, -10.071, 2.67], [-6.294, -7.553, 2.67], [-1.259, -2.518, 2.67], [-3.777, -10.071, 2.67], [-3.777, -7.553, 2.67], [-3.777, -5.036, 2.67], [-1.259, -5.036, 2.67], [-2.518, -5.036, 3.561], [-2.518, -2.518, 3.561], [-5.036, -10.071, 3.561], [-5.036, -5.036, 3.561], [-5.036, -2.518, 3.561], [-2.518, -10.071, 3.561], [-2.518, -7.553, 3.561], [-5.036, -7.553, 3.561], [-5.038, -8.828, 4.451], [-5.038, -6.28, 4.446], [-5.035, -1.247, 4.45], [-2.521, -8.826, 4.451], [-2.518, -1.246, 4.448], [-2.517, -6.281, 4.447], [-2.518, -3.788, 4.452], [-5.035, -3.788, 4.451], [-3.778, -6.281, 5.332], [-3.78, -8.83, 5.34], [-3.776, -1.241, 5.339], [-6.295, -6.282, 5.337], [-6.298, -8.828, 5.339], [-1.26, -1.249, 5.337], [-3.776, -3.787, 5.344], [-1.258, -3.79, 5.342], [-3.78, -7.55, 6.171], [-6.295, -7.554, 6.175], [-3.782, -2.512, 6.184], [-1.258, -2.517, 6.184], [-3.778, -0.003, 6.284], [-3.779, -5.037, 6.277], [-1.26, -0.009, 6.28], [-6.294, -5.036, 6.28], [-5.036, -7.553, 7.028], [-2.522, -7.554, 7.022], [-5.036, -2.51, 7.046], [-2.519, -2.518, 7.038], [-5.038, 0.003, 7.207], [-2.517, -0.002, 7.207], [-5.035, -5.037, 7.209], [-2.519, -5.039, 7.204], [-2.518, -8.729, 8.002], [-5.037, -8.732, 8.003], [-5.036, -6.373, 8.023], [-2.526, -6.375, 8.02], [-5.032, -3.701, 8.026], [-2.517, -3.705, 8.024], [-2.522, -1.337, 8.035], [-5.036, -1.327, 8.042], [-6.298, -6.772, 8.771], [-3.778, -8.372, 8.792], [-6.294, -8.375, 8.791], [-1.258, -3.321, 8.793], [-3.78, -6.761, 8.812], [-3.773, -3.327, 8.809], [-1.26, -1.72, 8.813], [-3.778, -1.711, 8.823], [-3.778, -8.874, 10.053], [-6.284, -8.849, 10.063], [-3.775, -3.815, 10.101], [-6.3, -6.277, 10.106], [-3.783, -6.284, 10.104], [-1.253, -3.784, 10.122], [-3.797, -1.256, 10.134], [-1.242, -1.309, 10.146], [-6.255, -6.255, 12.407], [-1.226, -2.756, 12.404], [-4.996, -8.536, 12.911], [-2.478, -8.531, 12.915], [-3.738, -0.877, 12.944], [-3.739, -4.201, 13.159], [-3.735, -6.744, 14.544], [-1.216, -0.054, 14.651], [-4.99, -2.449, 14.843], [-2.482, -2.45, 14.844], [-6.253, -4.888, 15.116], [-6.254, -8.259, 15.385], [-3.736, -0.727, 16.7], [-3.735, -4.055, 16.758], [-4.994, -6.455, 17.068], [-2.473, -6.454, 17.069], [-3.735, -8.894, 17.368], [-1.217, -2.192, 17.425], [-1.218, -4.718, 18.878], [-6.252, -8.094, 18.939], [-4.995, -0.46, 19.247], [-2.471, -0.461, 19.247], [-3.735, -2.854, 19.546], [-3.735, -6.186, 19.603]]}, "structure_relaxed_in_r2scan": {"lattice_angstrom": [[-5.035, 0.0, 0.0], [-2.518, -10.071, 0.0], [0.021, -2.098, 36.871]], "species": ["Zr", "Zr", "Si", "Si", "Zr", "Zr", "Zr", "Zr", "Si", "Si", "Zr", "Zr", "F", "F", "F", "F", "F", "F", "F", "F", "C", "C", "C", "C", "C", "C", "C", "C", "C", "C", "C", "C", "C", "C", "C", "C", "C", "C", "C", "C", "C", "C", "C", "C", "C", "C", "C", "C", "C", "C", "C", "C", "C", "C", "C", "C", "C", "C", "C", "C", "C", "C", "C", "C", "C", "C", "C", "C", "C", "C", "C", "C", "C", "C", "C", "C", "C", "C", "C", "C", "C", "C", "C", "C", "C", "C", "C", "C", "C", "C", "C", "C", "C", "C", "C", "C", "C", "C", "C", "C", "C", "C", "C", "C", "C", "C", "C", "C", "C", "C", "C", "C", "C", "C", "C", "C", "C", "C", "C", "C", "C", "C", "C", "C", "C", "C", "C", "C", "C", "C", "C", "C", "C", "C", "C", "C", "C", "C", "C", "C", "C", "C", "C", "C", "C", "C", "C", "C", "C", "C", "C", "C", "C", "C", "C", "C", "C", "C", "C", "C", "C", "C", "C", "C", "C", "C", "C", "C", "C", "C", "C", "C", "C", "C", "C", "C", "C", "C", "C", "C", "F", "F", "F", "F", "F", "F", "F", "F", "Zr", "Zr", "Si", "Si", "Zr", "Zr", "Zr", "Zr", "Si", "Si", "Zr", "Zr", "Zr", "Zr", "Si", "Si", "Zr", "Zr", "Zr", "Zr", "Si", "Si", "Zr", "Zr"], "cartesian_positions_angstrom": [[-3.769, -6.732, -15.25], [-3.767, -10.104, -15.084], [-2.508, -2.467, -14.871], [-5.027, -2.465, -14.874], [-1.248, -4.859, -14.553], [-6.284, -8.209, -14.434], [-3.768, -0.773, -13.132], [-3.775, -3.999, -12.972], [-5.02, -6.431, -12.734], [-2.512, -6.427, -12.739], [-1.245, -2.173, -12.446], [-3.763, -8.813, -12.4], [-3.777, -10.068, -9.212], [-3.775, -0.019, -9.207], [-1.258, -2.517, -9.216], [-3.778, -7.556, -9.205], [-6.292, -5.046, -9.213], [-6.292, -7.553, -9.199], [-3.778, -2.502, -9.206], [-3.779, -5.041, -9.209], [-1.258, -4.594, -7.948], [-6.292, -8.006, -7.932], [-6.294, -9.629, -7.937], [-3.776, -4.584, -7.941], [-3.776, -2.962, -7.936], [-3.776, -9.621, -7.933], [-1.259, -2.972, -7.934], [-3.776, -8.001, -7.929], [-2.518, -9.994, -7.132], [-5.035, -4.956, -7.138], [-5.035, -9.994, -7.132], [-2.516, -7.63, -7.13], [-2.517, -2.596, -7.133], [-5.035, -7.628, -7.127], [-5.036, -2.596, -7.134], [-2.517, -4.954, -7.136], [-2.516, -6.29, -6.318], [-5.038, -1.261, -6.318], [-5.036, -6.289, -6.315], [-2.516, -1.26, -6.317], [-5.036, -3.777, -6.153], [-2.517, -3.775, -6.151], [-5.036, -8.813, -6.149], [-2.517, -8.813, -6.148], [-3.777, -1.26, -5.392], [-3.775, -6.295, -5.39], [-6.295, -6.292, -5.389], [-1.258, -1.26, -5.388], [-3.777, -3.777, -5.298], [-1.258, -3.776, -5.296], [-6.294, -8.811, -5.295], [-3.776, -8.811, -5.295], [-3.777, -5.043, -4.452], [-1.259, -0.008, -4.452], [-6.294, -7.543, -4.452], [-1.259, -2.509, -4.45], [-3.777, -2.511, -4.452], [-6.294, -5.043, -4.451], [-3.777, -0.009, -4.452], [-3.777, -7.545, -4.451], [-5.036, -10.071, -3.561], [-5.036, -7.553, -3.561], [-5.036, -5.036, -3.561], [-2.518, -10.071, -3.561], [-2.518, -7.553, -3.561], [-2.518, -5.036, -3.561], [-2.518, -2.518, -3.561], [-5.036, -2.518, -3.561], [-5.036, -8.812, -2.67], [-5.036, -6.294, -2.67], [-5.036, -3.777, -2.67], [-2.518, -8.812, -2.67], [-2.518, -6.294, -2.67], [-2.518, -3.777, -2.67], [-2.518, -1.259, -2.67], [-5.036, -1.259, -2.67], [-1.259, -1.259, -1.78], [-3.777, -8.812, -1.78], [-3.777, -6.294, -1.78], [-3.777, -1.259, -1.78], [-6.294, -8.812, -1.78], [-6.294, -6.294, -1.78], [-1.259, -3.777, -1.78], [-3.777, -3.777, -1.78], [-3.777, -10.071, -0.89], [-3.777, -7.553, -0.89], [-3.777, -5.036, -0.89], [-3.777, 0.0, -0.89], [-6.294, -7.553, -0.89], [-6.294, -5.036, -0.89], [-1.259, -2.518, -0.89], [-3.777, -2.518, -0.89], [-5.036, -2.518, 0.0], [-2.518, -10.071, 0.0], [-2.518, -7.553, 0.0], [-2.518, -2.518, 0.0], [-5.036, -10.071, 0.0], [-5.036, -7.553, 0.0], [-5.036, -5.036, 0.0], [-2.518, -5.036, 0.0], [-5.036, -1.259, 0.89], [-2.518, -8.812, 0.89], [-2.518, -6.294, 0.89], [-2.518, -1.259, 0.89], [-5.036, -8.812, 0.89], [-5.036, -6.294, 0.89], [-5.036, -3.777, 0.89], [-2.518, -3.777, 0.89], [-3.777, -3.777, 1.78], [-3.777, -1.259, 1.78], [-6.294, -8.812, 1.78], [-1.259, -3.777, 1.78], [-1.259, -1.259, 1.78], [-3.777, -8.812, 1.78], [-3.777, -6.294, 1.78], [-6.294, -6.294, 1.78], [-3.777, -2.518, 2.67], [-6.294, -10.071, 2.67], [-6.294, -7.553, 2.67], [-1.259, -2.518, 2.67], [-3.777, -10.071, 2.67], [-3.777, -7.553, 2.67], [-3.777, -5.036, 2.67], [-1.259, -5.036, 2.67], [-2.518, -5.036, 3.561], [-2.518, -2.518, 3.561], [-5.036, -10.071, 3.561], [-5.036, -5.036, 3.561], [-5.036, -2.518, 3.561], [-2.518, -10.071, 3.561], [-2.518, -7.553, 3.561], [-5.036, -7.553, 3.561], [-5.035, -8.825, 4.449], [-5.035, -6.283, 4.448], [-5.035, -1.246, 4.449], [-2.516, -8.825, 4.448], [-2.517, -1.245, 4.449], [-2.517, -6.283, 4.448], [-2.517, -3.789, 4.45], [-5.035, -3.789, 4.45], [-3.776, -6.282, 5.339], [-3.775, -8.824, 5.339], [-3.776, -1.242, 5.339], [-6.294, -6.285, 5.338], [-6.294, -8.823, 5.341], [-1.258, -1.243, 5.34], [-3.776, -3.79, 5.342], [-1.258, -3.789, 5.34], [-3.777, -7.554, 6.178], [-6.292, -7.552, 6.179], [-3.776, -2.514, 6.178], [-1.259, -2.516, 6.176], [-3.775, 0.002, 6.28], [-3.776, -5.038, 6.281], [-1.258, 0.003, 6.28], [-6.295, -5.039, 6.278], [-5.034, -7.549, 7.034], [-2.517, -7.554, 7.031], [-5.036, -2.516, 7.031], [-2.516, -2.515, 7.033], [-5.035, 0.001, 7.206], [-2.516, 0.001, 7.207], [-5.036, -5.035, 7.207], [-2.518, -5.04, 7.208], [-2.52, -8.732, 8.017], [-5.032, -8.73, 8.017], [-5.032, -6.371, 8.02], [-2.519, -6.378, 8.021], [-5.033, -3.696, 8.015], [-2.519, -3.699, 8.011], [-2.519, -1.336, 8.019], [-5.034, -1.338, 8.017], [-6.292, -6.744, 8.818], [-3.776, -8.369, 8.829], [-6.294, -8.366, 8.82], [-1.26, -3.325, 8.809], [-3.777, -6.748, 8.829], [-3.774, -3.326, 8.816], [-1.259, -1.707, 8.822], [-3.777, -1.705, 8.825], [-3.775, -8.834, 10.088], [-6.294, -8.823, 10.082], [-3.772, -3.787, 10.083], [-6.29, -6.28, 10.096], [-3.779, -6.302, 10.106], [-1.265, -3.785, 10.089], [-3.774, -1.242, 10.093], [-1.266, -1.26, 10.098], [-6.268, -6.253, 13.103], [-1.233, -2.827, 13.138], [-5.012, -8.629, 13.444], [-2.482, -8.634, 13.449], [-3.738, -0.992, 13.675], [-3.745, -4.221, 13.84], [-3.746, -6.852, 15.135], [-1.23, -0.132, 15.253], [-5.007, -2.523, 15.567], [-2.483, -2.526, 15.57], [-6.263, -4.957, 15.783], [-6.262, -8.329, 15.954], [-3.749, -0.797, 17.355], [-3.747, -4.146, 17.423], [-5.004, -6.564, 17.685], [-2.488, -6.565, 17.683], [-3.746, -8.983, 17.984], [-1.228, -2.264, 18.082], [-1.228, -4.823, 19.482], [-6.263, -8.175, 19.582], [-5.004, -0.522, 19.884], [-2.488, -0.523, 19.882], [-3.744, -2.941, 20.142], [-3.743, -6.291, 20.211]]}}], "run_times": ["structure search with the learned potential PET-MAD, 2 runs (212 atoms): 1,412 to 1,524 s each on 16 vCPUs (AMD EPYC).", "r²SCAN relaxation in our DFT code, 2 runs (212 atoms): 1,025 to 1,144 s each on 16 vCPUs (AMD EPYC).", "r²SCAN single point in our DFT code, 2 runs (212 atoms): 921 to 1,228 s each on 16 vCPUs (AMD EPYC)."]}